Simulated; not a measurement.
{"formula": "Rb2PdBr6", "space_group": "Fm-3m", "property": "orbital make-up of the electronic states", "method": {"name": "r²SCAN+rVV10, with Löwdin's projections of the states", "program": "our DFT code", "known_error": "In our tests on 61 crystals, our DFT code and VASP agreed within 0.05 eV on a centre and 1 point on a share nine times in ten, but another choice of orbitals often changes a share by 10 to 60% of itself, and typically moves a centre by 0.1 eV, or by 0.3 for an early metal's d and 0.7 for a metal's p."}, "notes": ["Our DFT code projects the states on free atoms' orbitals, made orthogonal by Löwdin's method, and our own script averages over energy, so counts and shares are approximate.", "A shell's centre is the mean energy of the middle 80% of its filled states, over all its element's atoms, and its marks are the means around their 10% and 90% points. Its count includes its share of the bonds, so a formally empty shell has one too.", "Energies are from the valence-band top, and states are counted down to −12 eV, or −17 for Rb 4p and Br 4p. A shell may have gaps between its marks, so its centre is a mean and needn't be a level. Weight in a distant band can pull a mark far out, and the centre too.", "The shares of the highest filled and the lowest empty state are means over any states that are degenerate with them. Those within 0.3 eV can differ, since a flatter band nearby can outweigh that state.", "The rest of the states lies in shells that aren't named, such as most elements' outer s, or in no orbital, as between the atoms. Most metals' empty p shells aren't projected on, so their neighbours' counts and shares take in part of that weight.", "These states are calculated without spin–orbit coupling, which would split Br 4p and Rb 4p."], "caution": "The crystal's structure or ground state is in some doubt; see the notes after the results.", "structure": {"cell": {"a": 10.308}, "sites": [["Rb", "8c", 0.25, 0.25, 0.25], ["Pd", "4a", 0, 0, 0], ["Br", "24e", 0.241, 0, 0]], "relaxed_in": "r²SCAN+rVV10", "starting_structure": "a calculated one from the Materials Project"}, "values": {"filled_shells": {"Rb 4p": {"electrons_per_atom": 6.0, "centre_eV": -9.21, "lower_mark_eV": -9.3, "upper_mark_eV": -9.2}, "Pd 4d": {"electrons_per_atom": 8.5, "centre_eV": -3.56, "lower_mark_eV": -4.5, "upper_mark_eV": -1.1}, "Br 4p": {"electrons_per_atom": 5.4, "centre_eV": -1.58, "lower_mark_eV": -3.9, "upper_mark_eV": -0.4}}, "shares_within_0.3_eV_of_the_valence_band_top_percent": {"Br 4p": 99}, "shares_within_0.3_eV_of_the_conduction_band_bottom_percent": {"Br 4p": 60, "Pd 4d": 34, "the rest": 5}, "shares_of_the_highest_filled_state_percent": {"Br 4p": 100}, "shares_of_the_lowest_empty_state_percent": {"Br 4p": 57, "Pd 4d": 37, "the rest": 6}}, "ground_state": {"method": "r²SCAN+rVV10", "program": "our DFT code", "energy_above_hull_meV_per_atom": 0, "magnetic_order": "none"}, "notes_on_the_results": {"notes": ["The highest energy at which Rb 4p holds most of the states is −9.14 eV, and the next band begins 4.35 eV above that.", "The remaining notes are on the crystal's structure and ground state.", "In our tests on compounds of Rh, Ir, Pd, Pt or Au with oxygen or a halogen, so narrow a gap in r²SCAN+rVV10 was typically 45 to 65% narrower than HSE06's, which may itself be too wide."]}, "run_times": {"this_property": ["Our DFT code, r²SCAN+rVV10 single point with density of states (9 atoms, 5×5×5 k-mesh, 10×10×10 k-mesh for the density of states): 8 s on 16 vCPUs (AMD EPYC)."]}}